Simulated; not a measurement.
{"formula": "C16H17NO6", "space_group": "P-1", "property": "spin–orbit splittings at the band edges", "method": {"name": "r²SCAN with spin–orbit coupling", "program": "dft", "known_error": "In our tests on 11 semiconductors with no atom heavier than tellurium, r²SCAN's split-off energies were typically 5% under the measured ones (in Carrier and Wei, arXiv:cond-mat/0403409), while its gaps are usually too narrow, and its spin splittings have had only one test against measurement (Sakano et al., arXiv:1205.3005)."}, "notes": ["The bands, and so the gap, were made self-consistent with spin–orbit coupling, with no atom moved.", "The crystal has an inversion, which with time reversal keeps every level twofold, so no band's spins are split.", "Coordinates of k are in the reciprocal axes of the conventional cell."], "caution": "The crystal's structure or ground state is in some doubt; see the notes after the results.", "structure": {"cell": {"a": 7.154, "b": 10.274, "c": 11.607, "alpha": 115.68, "beta": 102.22, "gamma": 96.58}, "sites": [["C", "2i", 0.0406, 0.2147, 0.2731], ["C", "2i", 0.104, 0.0725, 0.2046], ["C", "2i", 0.1291, 0.3535, 0.8666], ["C", "2i", 0.1691, 0.3873, 0.9998], ["C", "2i", 0.2019, 0.4619, 0.8362], ["C", "2i", 0.2337, 0.3245, 0.369], ["C", "2i", 0.2513, 0.482, 0.3932], ["C", "2i", 0.2657, 1.0049, 0.6111], ["C", "2i", 0.2837, 0.5263, 0.0992], ["C", "2i", 0.317, 0.601, 0.9332], ["C", "2i", 0.3356, 0.5626, 0.2424], ["C", "2i", 0.3286, 0.1097, 0.2446], ["C", "2i", 0.3596, 0.6322, 0.0657], ["C", "2i", 0.3774, 0.9084, 0.6039], ["C", "2i", 0.4039, 0.0486, 0.1238], ["C", "2i", 0.4033, 0.0528, 0.3455], ["H", "2i", -0.0231, 0.2454, 0.1965], ["H", "2i", 0.0715, 0.7994, 0.6799], ["H", "2i", 0.0428, 0.2456, 0.7881], ["H", "2i", 0.1132, 0.3042, 0.0253], ["H", "2i", 0.1069, 0.9677, 0.5714], ["H", "2i", 0.1459, 0.5307, 0.4441], ["H", "2i", 0.2602, 0.3266, 0.4665], ["H", "2i", 0.3082, 0.7909, 0.5583], ["H", "2i", 0.3283, 0.1229, 0.6531], ["H", "2i", 0.3449, 0.0903, 0.0552], ["H", "2i", 0.3729, 0.6804, 0.9035], ["H", "2i", 0.3434, 0.1038, 0.4299], ["H", "2i", 0.3444, 0.9327, 0.2984], ["H", "2i", 0.3558, 0.9276, 0.0713], ["H", "2i", 0.3987, 0.5504, 0.4524], ["H", "2i", 0.4525, 0.7381, 0.144], ["H", "2i", 0.4357, 0.9206, 0.8455], ["O", "2i", -0.0008, 0.9497, 0.1308], ["O", "2i", 0.0588, 0.3055, 0.6105], ["O", "2i", 0.2082, 0.531, 0.6726], ["O", "2i", 0.2048, 0.4795, 0.2649], ["O", "2i", 0.3823, 0.2685, 0.308], ["O", "2i", 0.4795, 0.6558, 0.3269], ["N", "2i", 0.1539, 0.4301, 0.6965]], "relaxed_in": "r²SCAN+rVV10", "starting_structure": "a measured one from the Crystallography Open Database"}, "values": {"r²SCAN_gap_without_the_coupling_eV": 1.89, "r²SCAN_gap_with_the_coupling_eV": 1.89, "valence_top_at": "zone-boundary point k = (0.5, 0.5, −0.5)", "conduction_bottom_at": "zone-boundary point k = (0, 0, 0.5)", "valence_spin_splitting_meV": 0, "valence_spin_splitting_coefficient_α_eV_Å": 0, "conduction_spin_splitting_meV": 0, "conduction_spin_splitting_coefficient_α_eV_Å": 0}, "ground_state": {"method": "r²SCAN+rVV10", "program": "dft", "energy_above_hull_meV_per_atom": 303, "magnetic_order": "none"}, "notes_on_the_results": {"notes": ["Without the coupling, neither edge is a threefold level that lies clear of the other bands, so no split-off energy is given.", "The remaining notes are on the crystal's structure and ground state.", "Its volume ends 9% smaller than in the measured structure from which it began. The calculation leaves out thermal and zero-point expansion.", "In our tests on crystals of molecules, so narrow a gap in r²SCAN+rVV10 was typically 25 to 40% narrower than HSE06's, which may itself be too narrow."]}, "run_times": {"this_property": ["r²SCAN single point, 2 runs (80 atoms): 18 s (18 k-points) and 50 s (60 k-points) on 16 vCPUs (Intel Xeon).", "r²SCAN single point with band energies, 2 runs (80 atoms, 18 k-points): 35 s (bands at 78 k-points) and 46 s (bands at 45 k-points) on 16 vCPUs (Intel Xeon).", "r²SCAN+SOC single point with band energies (80 atoms, 18 k-points, with a search for the band edges over many further k-points): 47 s on 16 vCPUs (Intel Xeon).", "Together these used 52 vCPU-minutes."]}}